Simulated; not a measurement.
{"material": "A free film of monoclinic (P2₁/c) Hf0.5Zr0.5O2 with (001) faces, 6 layers of cations thick, in a 1×2 cell, at its crystal's own lattice, bare", "series": ["A free film of monoclinic (P2₁/c) Hf0.5Zr0.5O2 with (001) faces, 6 layers of cations thick, at its crystal's own lattice, bare. What changes is the cell, in which a larger one allows more reconstructions.", "A free film of a compound in the phase monoclinic (P2₁/c) with (001) faces, 6 layers of cations thick, in a 1×2 cell, at its crystal's own lattice, bare. What changes is the compound."], "method": "Plane-wave PAW DFT in VASP 6.6.1, with static nuclei and a 600 eV cutoff, on a neutral periodic film of Hf12Zr12O48 with 14 Å of vacuum and a dipole correction. It was cut from the crystal's r²SCAN+rVV10 structure (indexed on a cell of 5.109, 5.208 and 5.269 Å at 90.0°, 99.2° and 90.0°), with a face of 5.109 × 10.415 Å at 90.0°. Hf and Zr fill alternate planes, which cross the film. Energies are on a 2×1 k-mesh that is shifted off Γ. Levels are on a 2×1 one with Γ, which can miss a band's edge, and so are HSE06's energies, as differences from r²SCAN+rVV10's. One-shot HSE06 is HSE06's energy and levels on r²SCAN+rVV10's orbitals, without self-consistency. There is no vibrational energy, substrate or electrode. The learned potential PET-MAD, with an electrostatic term of ours, relaxed 574 arrangements of a face on 1 cut between the layers of cations, with the inside held, and then 26 whole films. With its steps, r²SCAN+rVV10 relaxed 4 structures, and this is the lowest that keeps the phase. The others ended +0.02, +0.21 and +0.33 eV from it. No larger cell was searched, and no other phase unless the film fell into it. Every atom was free, with no symmetry. The other functionals' values are single points on that structure and on its crystal's. By our own marks, a film keeps its phase if at most a twentieth of its middle layers' bonds break, as few are new, and as vectors they lie within 0.42 Å of the crystal's on average. A bond that moves by over 1.2 Å counts as broken.", "known_errors": ["r²SCAN+rVV10's bare surface energies, as means over Wulff shapes, against 17 measured on oxides, nearly all by calorimetry on powders: 28% off on average (our mark is 25%), and 7 are too large in size; the changes between them are 79% off (mark 50%), and 37 of 49 go the right way. This missed our marks. The measurements disagree too: monoclinic ZrO2 has 3.45 J/m² by its heat of solution (Radha et al., 2009), and 1.93 by that of adsorbing water (Drazin and Castro, 2015).", "r²SCAN+rVV10's shifts of the outer atoms, against 18 from diffraction on TiO2, Al2O3, MgO and ZnO: 64% off on average (our mark is 40%), and 12 are too large in size; 16 of 18 have the right sign. This missed our marks.", "The crystals' ionisation energies in HSE06, one-shot or self-consistent, against 9 from photoemission on oxides and GaN: 7% off on average (our mark is 10%), and 3 are too large in size; the changes between them are 71% off (mark 50%), and 24 of 27 go the right way. This missed our marks.", "A search with twice the effort, from another seed, found a lower form, by over 0.02 J/m², in 0 of 40 bare films that keep their phase. The largest gain was 0.00 J/m², or 0% of their mean surface energy.", "The records give the forms so found, but a film with no such start may have missed as much.", "In PBEsol, Quantum ESPRESSO's energies for each area differ from VASP's by 1.1% on average, in 82 of our bare films.", "On average over the 306 of our bare Hf0.5Zr0.5O2 films that had both, one-shot HSE06 differs from self-consistent HSE06 by 0.2% in the energy for each area, +0.05 eV (+0.6%) in the ionisation energy and +0.13 eV (+2.4%) in the gap."], "thickness_at_the_crystal's_density_nm": 1.56, "r²SCAN+rVV10_phase": "Of the 84 bonds that its middle has as cut, it has broken 0, and it has made 0 new. As vectors they lie 0.11 Å from the crystal's. The coordination there is 6.7. So it keeps its phase.", "energies": {"about": "The film's energy over that of its crystal, for the area of its two faces, so it's their mean.", "surface_energy_J_per_m2": {"r²SCAN+rVV10": 1.845, "r²SCAN": 1.586, "PBEsol": 1.505, "LDA": 1.783, "one-shot HSE06": 1.426, "HSE06": 1.423, "spread_as_percent_of_the_main_value": 23}, "the_compound's_usual_phase": "monoclinic (P2₁/c)", "the_film's_energy_over_that_phase's_crystal_meV_per_cation": {"r²SCAN+rVV10": 511.1, "r²SCAN": 439.2, "PBEsol": 416.5, "LDA": 493.6, "one-shot HSE06": 394.7, "HSE06": 394.0}, "its_own_crystal's_part_of_that_meV_per_cation": {"r²SCAN+rVV10": 0.4, "r²SCAN": 0.3, "PBEsol": 0.1, "LDA": 0.3, "one-shot HSE06": 0.1, "HSE06": 0.1}}, "r²SCAN+rVV10_stress": {"about": "The film's stress beyond its crystal's, as the mean of its two faces. It's positive where a face would shrink, and x is along the cell's first axis.", "surface_stress_N_per_m": {"xx": -0.45, "yy": 2.27, "xy": 0.1}}, "levels_eV": {"the_top's_vacuum_over_the_bottom's": {"r²SCAN+rVV10": 0.01, "r²SCAN": 0.01, "PBEsol": 0.01, "LDA": 0.0, "HSE06": 0.01}, "about_the_edges": "Against the vacuum beside each face. The film's own edges are its last filled and first empty levels, wherever in the film they lie. The crystal's edges are those of the bulk, placed by the mean potential at the middle layers' cations, so they leave out surface states and confinement.", "the_film's_own_edges": {"r²SCAN+rVV10": {"top": {"ionisation_energy": 7.93, "electron_affinity": 3.52}, "bottom": {"ionisation_energy": 7.92, "electron_affinity": 3.51}, "gap": 4.41}, "one-shot HSE06": {"top": {"ionisation_energy": 8.69, "electron_affinity": 3.06}, "bottom": {"ionisation_energy": 8.68, "electron_affinity": 3.05}, "gap": 5.63}, "HSE06": {"top": {"ionisation_energy": 8.68, "electron_affinity": 3.16}, "bottom": {"ionisation_energy": 8.67, "electron_affinity": 3.15}, "gap": 5.52}}, "the_crystal's_edges": {"r²SCAN+rVV10": {"top": {"ionisation_energy": 7.98, "electron_affinity": 3.66}, "bottom": {"ionisation_energy": 7.97, "electron_affinity": 3.65}, "gap": 4.32}, "one-shot HSE06": {"top": {"ionisation_energy": 8.72, "electron_affinity": 3.21}, "bottom": {"ionisation_energy": 8.71, "electron_affinity": 3.2}, "gap": 5.51}, "HSE06": {"top": {"ionisation_energy": 8.73, "electron_affinity": 3.32}, "bottom": {"ionisation_energy": 8.72, "electron_affinity": 3.31}, "gap": 5.41}}}, "r²SCAN+rVV10_structure": {"about": "Coordinations are Hoppe's effective ones, with their weighted bond lengths. An anion's charge is Bader's, with its hydrogens'. A face's anions are those down to 1.2 Å under its outer layer of cations.", "space_group_within_0.05_A": "P1", "its_cut_leaves_two_like_faces": true, "the_crystal": {"coordination": 6.7, "bond_A": 2.134, "bader_charge_e": 2.66, "anions": ["8 O on 3 cations at 2.09 Å, -1.31 e", "8 O on 4 cations at 2.20 Å, -1.36 e"]}, "layers_of_cations_from_the_top": {"coordination": [4.9, 6.5, 6.7, 6.7, 6.5, 4.9], "bond_A": [2.047, 2.13, 2.132, 2.132, 2.13, 2.046], "bader_charge_e": [2.59, 2.66, 2.66, 2.66, 2.66, 2.58]}, "spacings_between_them_A": [2.622, 2.626, 2.627, 2.628, 2.621], "their_changes_from_the_crystal's_percent": [0.8, 1.0, 1.0, 1.0, 0.8], "each_face's_anions_and_any_foreign_ones_inside": {"top": ["4 O on 2 cations at 1.97 Å, -1.24 e", "2 O on 3 cations at 2.11 Å, -1.32 e", "1 O on 4 cations at 2.24 Å, -1.38 e"], "bottom": ["4 O on 2 cations at 1.97 Å, -1.23 e", "2 O on 3 cations at 2.10 Å, -1.33 e", "1 O on 4 cations at 2.24 Å, -1.38 e"]}, "cell_A": [[5.109, 0.0, 0.0], [0.0, 10.415, 0.0], [0.0, 0.0, 29.4]], "fractional_positions": {"O": "0.3328 0.3181 0.7620; 0.3798 0.8735 0.7588; 0.2323 0.5911 0.7550; 0.9069 0.0923 0.7512; 0.8144 0.3509 0.7075; 0.8619 0.8328 0.7074; 0.4352 0.1231 0.6869; 0.4978 0.6215 0.6806; 0.3405 0.3800 0.6736; 0.4074 0.8790 0.6698; 0.0299 0.6616 0.6549; 0.9765 0.1534 0.6548; 0.9129 0.4150 0.6162; 0.9275 0.9111 0.6158; 0.5459 0.1328 0.5956; 0.5529 0.6313 0.5916; 0.4553 0.3750 0.5855; 0.4618 0.8756 0.5831; 0.0937 0.0936 0.5650; 0.0935 0.5941 0.5634; 0.0026 0.3392 0.5272; 0.0035 0.8418 0.5257; 0.6338 0.1240 0.5057; 0.6365 0.6239 0.5033; 0.5412 0.3805 0.4965; 0.5441 0.8803 0.4942; 0.1799 0.1609 0.4752; 0.1804 0.6632 0.4739; 0.0895 0.4131 0.4377; 0.0919 0.9118 0.4356; 0.7164 0.1296 0.4169; 0.7223 0.6303 0.4145; 0.6237 0.3738 0.4082; 0.6335 0.8724 0.4041; 0.2563 0.0954 0.3855; 0.2708 0.5924 0.3846; 0.1518 0.3406 0.3459; 0.2097 0.8501 0.3447; 0.7705 0.1245 0.3303; 0.8393 0.6248 0.3268; 0.6781 0.3819 0.3189; 0.7431 0.8793 0.3129; 0.3213 0.1684 0.2939; 0.3695 0.6503 0.2929; 0.2836 0.9125 0.2481; 0.9452 0.4137 0.2451; 0.8027 0.1256 0.2412; 0.8478 0.6838 0.2380", "Zr": "0.4923 0.4626 0.7319; 0.6281 0.9786 0.7261; 0.6711 0.2785 0.6429; 0.7013 0.7644 0.6399; 0.7680 0.9809 0.5522; 0.7663 0.4808 0.5517; 0.8497 0.2713 0.4634; 0.8524 0.7735 0.4616; 0.9379 0.4781 0.3743; 0.9401 0.9798 0.3724; 0.9681 0.2584 0.2823; 0.0785 0.7814 0.2792", "Hf": "0.1069 0.2226 0.7189; 0.2143 0.7447 0.7162; 0.2468 0.0244 0.6276; 0.2484 0.5259 0.6260; 0.3320 0.2308 0.5386; 0.3342 0.7329 0.5367; 0.4188 0.5244 0.4485; 0.4165 0.0243 0.4481; 0.4829 0.2397 0.3602; 0.5131 0.7270 0.3573; 0.5556 0.0244 0.2755; 0.6879 0.5418 0.2705"}}, "run_times": ["a crystal's r²SCAN+rVV10 relaxation in VASP, with steps from PET-MAD, 2 runs (12 atoms): 255 to 263 s each on 16 vCPUs (AMD EPYC).", "a search of the faces with the learned potential PET-MAD, 4 runs (36 to 72 atoms): 219 to 774 s each on 16 vCPUs (AMD EPYC, Intel Xeon).", "a film's r²SCAN+rVV10 relaxation in VASP, with steps from PET-MAD, 5 runs (36 to 72 atoms): 693 to 1,181 s each on 16 vCPUs (AMD EPYC, Intel Xeon).", "relaxations with the learned potential PET-MAD (36 atoms): 45 s on 8 vCPUs (AMD EPYC).", "a film's single points in VASP, in r²SCAN+rVV10, r²SCAN, PBEsol and the LDA, with Bader's charges by critic2 (72 atoms): 2,550 s on 16 vCPUs (AMD EPYC).", "a film's one-shot HSE06 single point in VASP, after one in r²SCAN+rVV10 (72 atoms): 1,223 s on 16 vCPUs (AMD EPYC).", "a film's HSE06 single point in VASP, after one in r²SCAN+rVV10 (72 atoms): 3,518 s on 32 vCPUs (AMD EPYC).", "a crystal's single points in VASP, in r²SCAN+rVV10, r²SCAN, PBEsol and the LDA, with Bader's charges by critic2 (24 atoms): 378 s on 8 vCPUs (AMD EPYC).", "a crystal's one-shot HSE06 single point in VASP, after one in r²SCAN+rVV10 (24 atoms): 205 s on 16 vCPUs (AMD EPYC).", "a crystal's HSE06 single point in VASP, after one in r²SCAN+rVV10, 3 runs (12 to 24 atoms): 861 to 1,140 s each on 32 vCPUs (AMD EPYC).", "a crystal's single points in VASP, in r²SCAN+rVV10, r²SCAN, PBEsol and the LDA, with Bader's charges by critic2, 2 runs (12 atoms): 261 to 322 s each on 16 vCPUs (AMD EPYC).", "a crystal's one-shot HSE06 single point in VASP, after one in r²SCAN+rVV10, 2 runs (12 atoms): 180 to 210 s each on 8 vCPUs (AMD EPYC)."]}